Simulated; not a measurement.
{"material": "amorphous SiO₂/largely crystalline HfO₂ with an oxide layer of 50% Mg and 50% Po, at 10.9×10¹⁴ cations/cm²", "family": "thinner and thicker dipole layers between amorphous silica and largely crystalline hafnia", "design": {"dopant": "Mg", "codopant": "Po", "share": 50, "cations": 12}, "added_cations_1e14_per_cm2": {"Mg": 5.44, "Po": 5.44}, "method": "Learned potentials made this structure. NEP89 quenched the two films, and PET-MAD relaxed them, and then, with every mass set to 25 u, melted the middle of the stack at 5000 K, held it at 3200 K for 4.5 ps, cooled it to 1400 K in 9 ps and then to 100 K, and relaxed it. r²SCAN at 500 eV (PAW, Γ point, dipole correction) then relaxed it for up to 12 steps, towards 0.12 eV/Å. Atoms tagged 0 stayed where the potentials put them, and those tagged 2 moved as one body. The undoped stacks' and crystalline oxides' values were calculated beforehand in the DFT code, with the same PAW files. A threshold shift is the vacuum step of a blank, which is the same stack with a layer of HfO₂, less this stack's. The blank's layer has as many cations as this one. What HSE06 adds to the blank is taken from a blank with eight. No cell was tested for whether bonds still join the silica to the hafnia.", "check_against_measurements": "At this dose the method failed its check. With La, Al and Y, mean shifts from the blank were 0.37 V off, where predicting no shift gives 0.29, though the three came out in the measured order. From the stack with no layer, which wasn't the check's zero, they were 0.20 V off. The measured values were interpolated or scaled from other doses, and the other elements and quantities are unchecked at this one. Measured with Mg alone, in other stacks: −0.2 V (Ritzenthaler et al., ICICDT 2015) and −0.5 V (Sato et al., VLSI Symposium 2008), both at unknown doses. No measured shift was compared for Po.", "limits": "There is no silicon channel, gate metal or fixed charge, and the layer was put at the interface by hand. The potentials have no explicit long-range electrostatics. PET-MAD's energies favour large dipoles more than r²SCAN's do, so it probably exaggerates differences between layers. The slab's free faces can set its gap. The melt's height is fixed by an assumed volume for each oxide, which the added thickness mostly repeats.", "note": "This is one small glass. Its step scatters from glass to glass by 0.6 to 1.2 V, depending on the layer, so only the mean of many is a prediction. A state's shares are as the DFT code divides it among the atoms, and another division would give other shares.", "zero_of_the_shifts": "The blank only adds HfO₂ to HfO₂, which should shift nothing, yet its vacuum step lies 0.41 ± 0.05 V from that of the stack with no layer, for an unknown cause. So the zero of these shifts is unsure by about that much, and those from the blank were mostly more negative than the measured ones.", "threshold_shift_of_all_cells_V": {"mean": -0.661, "standard_error": 0.072, "cells": 127, "mean_from_the_stack_with_no_layer": -0.252}, "r2SCAN": {"vacuum_step_hafnia_less_silica_eV": -0.256, "slab_gap_eV": 2.749, "highest_filled_state_shares": {"O": 0.95, "Si": 0.0, "Hf": 0.05, "Mg": 0.0, "Po": 0.0}, "lowest_empty_state_shares": {"O": 0.47, "Si": 0.01, "Hf": 0.02, "Mg": 0.01, "Po": 0.49}, "threshold_shift_V": -1.417, "largest_force_left_eV_per_angstrom": 1.36, "dopants": {"Mg": {"effective_coordination_number": 4.11, "oxygen_bond_angstrom": 1.991, "share_of_its_oxygens_on_Si": 0.41, "share_of_its_oxygens_on_Hf": 0.55}, "Po": {"effective_coordination_number": 3.55, "oxygen_bond_angstrom": 2.095, "share_of_its_oxygens_on_Si": 0.55, "share_of_its_oxygens_on_Hf": 0.45}}, "Si_O_Si_bridges": 41, "oxygens_on_one_Si": 17, "O_O_bonds": 0}, "structure_from_the_learned_potentials": {"cell_angstrom": [10.5, 10.5, 30.0], "elements": "O O O O O Si Si O Si Si Si Si O O O O O O Si O O O Si O Si Si O Si Si O O O O O O Si O O O O Si O O O O Si Si Si O O O Si Si Si O O O O O O O Si O O O Si O O Si Si O O Hf O O O Hf Hf O O O O Hf O O Hf O O Hf O Hf O O O Hf O O O O O Hf Hf O O O O O O O Hf O O O O O O O Hf Hf Hf Hf O O O O O Hf O O Hf Hf O O Hf Hf O O Hf Hf O Hf Hf O O Mg O O Mg O Po O O O O O Mg O Po Po Po Mg O O Po O O O Mg O O Mg O Po O", "tags": "000111011101001011000011101100111010001100010100101011000010011110001111122112112121112111222211122221122222211211121122211122222212112112111221111111111111111111111111111111", "positions_angstrom": [[0.65, 7.372, 8.631], [7.923, 1.244, 8.86], [8.606, 9.774, 5.847], [3.945, 3.937, 17.278], [0.287, 9.416, 10.437], [7.397, 7.241, 9.937], [7.054, 9.508, 6.29], [8.017, 1.436, 12.864], [8.153, 2.82, 9.248], [6.116, 8.895, 11.87], [3.577, 5.791, 7.222], [1.31, 0.185, 10.382], [9.646, 9.429, 8.155], [1.666, 3.479, 5.295], [8.973, 7.621, 10.164], [0.365, 2.667, 7.393], [1.766, 3.972, 10.502], [6.641, 2.652, 17.26], [6.63, 6.561, 7.025], [2.725, 1.775, 6.917], [2.504, 6.864, 6.623], [7.392, 6.573, 8.47], [3.602, 0.124, 12.396], [7.682, 4.943, 16.419], [5.463, 6.029, 11.875], [6.426, 0.661, 8.597], [5.589, 0.843, 9.937], [0.29, 3.394, 14.142], [10.016, 9.482, 6.587], [9.395, 3.806, 5.522], [9.554, 3.201, 10.069], [6.527, 8.574, 10.296], [0.798, 1.53, 11.119], [0.58, 0.2, 6.404], [5.542, 2.791, 12.232], [1.262, 1.297, 7.406], [8.175, 3.65, 7.835], [7.003, 2.709, 5.596], [6.877, 3.092, 10.26], [4.317, 3.363, 9.704], [0.353, 3.848, 6.246], [1.536, 0.612, 8.835], [5.041, 6.431, 7.314], [3.1, 6.328, 13.828], [3.737, 4.37, 6.476], [8.327, 8.301, 15.906], [5.783, 1.675, 5.905], [3.136, 2.977, 5.911], [9.506, 3.94, 14.928], [4.432, 2.27, 5.178], [0.069, 3.599, 12.5], [7.929, 3.869, 6.249], [3.251, 4.551, 9.969], [0.416, 3.1, 10.979], [6.676, 9.743, 7.863], [6.801, 7.912, 6.12], [5.627, 1.62, 7.54], [6.175, 0.134, 5.464], [6.781, 6.067, 10.888], [0.434, 5.36, 6.863], [0.163, 8.031, 6.17], [10.119, 8.432, 9.341], [4.336, 3.54, 14.747], [4.061, 5.45, 11.13], [0.88, 2.632, 17.255], [0.928, 6.899, 7.076], [2.892, 5.455, 8.654], [7.207, 5.324, 6.138], [5.24, 2.301, 10.606], [8.004, 3.19, 16.39], [1.73, 4.02, 14.534], [9.361, 7.824, 17.058], [10.416, 2.586, 19.361], [1.492, 0.087, 22.809], [10.236, 8.192, 24.819], [3.131, 6.422, 21.183], [10.122, 7.936, 19.569], [3.239, 1.504, 23.292], [6.848, 8.574, 16.648], [10.326, 1.408, 21.137], [6.741, 0.134, 24.764], [8.745, 1.421, 19.148], [10.237, 6.752, 23.296], [4.818, 1.611, 19.182], [7.074, 3.823, 20.245], [8.119, 5.291, 20.632], [4.988, 7.867, 23.005], [9.081, 3.562, 17.749], [1.666, 10.312, 20.66], [8.095, 7.146, 14.784], [4.989, 9.34, 24.394], [8.5, 5.339, 22.81], [3.238, 0.135, 24.765], [8.485, 7.865, 23.008], [3.061, 2.376, 18.488], [5.713, 9.007, 19.806], [1.017, 6.44, 18.915], [6.735, 8.193, 24.822], [4.988, 2.618, 23.002], [6.74, 5.383, 24.764], [4.989, 4.09, 24.393], [1.403, 5.371, 20.624], [3.8, 6.727, 18.706], [10.241, 5.384, 24.769], [3.239, 5.385, 24.767], [3.239, 8.195, 24.82], [8.5, 0.087, 22.81], [1.491, 5.337, 22.81], [10.241, 0.133, 24.767], [5.042, 2.165, 16.067], [3.763, 1.591, 11.338], [8.489, 2.616, 23.007], [10.27, 6.667, 21.174], [5.777, 0.342, 15.344], [8.73, 1.628, 16.065], [1.488, 7.865, 23.009], [1.192, 9.019, 18.828], [2.392, 7.698, 17.866], [3.237, 6.755, 23.294], [6.736, 6.754, 23.296], [1.489, 9.34, 24.395], [1.944, 3.731, 19.587], [6.79, 0.943, 21.046], [6.194, 6.397, 19.009], [4.993, 0.091, 22.809], [10.241, 2.943, 24.816], [8.489, 9.339, 24.394], [6.737, 2.944, 24.818], [1.492, 2.616, 23.005], [1.491, 4.089, 24.394], [8.699, 0.116, 20.68], [3.241, 2.943, 24.819], [3.347, 9.201, 20.581], [4.917, 7.239, 20.378], [6.738, 1.506, 23.294], [10.037, 4.214, 20.438], [6.984, 3.026, 14.893], [8.492, 4.089, 24.394], [4.86, 0.161, 20.654], [10.374, 9.351, 21.009], [3.179, 5.26, 15.536], [10.24, 1.502, 23.293], [4.99, 5.34, 22.808], [3.169, 1.218, 21.219], [6.638, 5.798, 14.962], [8.824, 6.243, 18.916], [4.953, 6.236, 15.931], [5.113, 5.47, 17.802], [3.68, 8.978, 16.806], [2.25, 7.678, 12.586], [8.888, 9.568, 15.063], [7.417, 9.01, 12.755], [1.513, 1.141, 19.13], [6.764, 6.728, 21.29], [0.405, 7.773, 13.27], [7.683, 0.545, 14.563], [5.141, 10.131, 12.186], [5.021, 8.84, 15.389], [7.551, 3.329, 12.847], [9.604, 5.545, 17.131], [9.067, 8.308, 13.393], [1.92, 6.453, 16.411], [8.449, 9.065, 19.425], [3.432, 3.079, 12.97], [3.142, 9.307, 13.534], [0.47, 1.759, 14.367], [2.517, 10.021, 11.255], [7.024, 8.102, 18.603], [5.136, 7.588, 12.228], [5.949, 5.262, 13.191], [6.822, 2.228, 19.259], [3.333, 1.183, 13.691], [0.221, 1.029, 16.25], [3.434, 1.385, 16.782]]}, "structure_after_r2SCAN": {"cell_angstrom": [10.5, 10.5, 30.0], "elements": "O O O O O Si Si O Si Si Si Si O O O O O O Si O O O Si O Si Si O Si Si O O O O O O Si O O O O Si O O O O Si Si Si O O O Si Si Si O O O O O O O Si O O O Si O O Si Si O O Hf O O O Hf Hf O O O O Hf O O Hf O O Hf O Hf O O O Hf O O O O O Hf Hf O O O O O O O Hf O O O O O O O Hf Hf Hf Hf O O O O O Hf O O Hf Hf O O Hf Hf O O Hf Hf O Hf Hf O O Mg O O Mg O Po O O O O O Mg O Po Po Po Mg O O Po O O O Mg O O Mg O Po O", "tags": "000111011101001011000011101100111010001100010100101011000010011110001111122112112121112111222211122221122222211211121122211122222212112112111221111111111111111111111111111111", "positions_angstrom": [[0.65, 7.372, 8.631], [7.923, 1.244, 8.86], [8.606, 9.774, 5.847], [3.318, 4.108, 17.524], [0.322, 9.37, 10.429], [7.323, 7.268, 9.942], [7.054, 9.508, 6.29], [8.034, 1.628, 13.127], [8.112, 2.825, 9.236], [5.949, 8.875, 11.79], [3.577, 5.791, 7.222], [1.291, 0.182, 10.371], [9.646, 9.429, 8.155], [1.666, 3.479, 5.295], [8.913, 7.646, 10.142], [0.365, 2.667, 7.393], [1.727, 3.895, 10.402], [6.073, 2.965, 17.365], [6.63, 6.561, 7.025], [2.725, 1.775, 6.917], [2.504, 6.864, 6.623], [7.392, 6.573, 8.47], [3.6, 0.291, 12.369], [7.306, 5.087, 16.241], [5.251, 6.121, 11.833], [6.426, 0.661, 8.597], [5.581, 0.879, 9.938], [0.17, 3.59, 13.982], [10.016, 9.482, 6.587], [9.395, 3.806, 5.522], [9.527, 3.194, 9.989], [6.434, 8.616, 10.214], [0.701, 1.494, 11.087], [0.58, 0.2, 6.404], [5.553, 2.939, 12.222], [1.262, 1.297, 7.406], [8.175, 3.65, 7.835], [7.003, 2.709, 5.596], [6.822, 3.123, 10.184], [4.314, 3.387, 9.655], [0.353, 3.848, 6.246], [1.536, 0.612, 8.835], [5.041, 6.431, 7.314], [2.859, 6.708, 13.985], [3.737, 4.37, 6.476], [7.878, 8.649, 16.133], [5.783, 1.675, 5.905], [3.136, 2.977, 5.911], [9.316, 4.254, 14.509], [4.432, 2.27, 5.178], [0.013, 3.626, 12.35], [7.929, 3.869, 6.249], [3.196, 4.506, 9.939], [0.374, 3.067, 10.884], [6.676, 9.743, 7.863], [6.801, 7.912, 6.12], [5.627, 1.62, 7.54], [6.175, 0.134, 5.464], [6.619, 6.129, 10.896], [0.434, 5.36, 6.863], [0.163, 8.031, 6.17], [10.097, 8.415, 9.336], [3.994, 3.611, 15.045], [3.897, 5.401, 11.15], [0.369, 3.299, 17.483], [0.928, 6.899, 7.076], [2.892, 5.455, 8.654], [7.207, 5.324, 6.138], [5.262, 2.371, 10.596], [7.466, 3.421, 16.592], [1.537, 4.359, 14.318], [9.07, 8.339, 17.211], [9.594, 3.051, 19.468], [0.677, 0.566, 22.761], [9.421, 8.671, 24.771], [2.286, 6.872, 21.125], [9.392, 8.373, 19.45], [2.424, 1.982, 23.244], [6.357, 8.76, 16.778], [9.526, 1.826, 21.146], [5.926, 0.612, 24.716], [7.952, 1.825, 19.192], [9.422, 7.231, 23.247], [4.145, 1.821, 18.86], [6.27, 4.186, 20.358], [7.226, 5.768, 20.538], [4.173, 8.345, 22.957], [8.438, 4.042, 17.962], [0.893, 10.666, 20.649], [7.861, 7.339, 15.141], [4.174, 9.819, 24.346], [7.685, 5.817, 22.762], [2.424, 0.613, 24.717], [7.67, 8.343, 22.96], [2.205, 2.753, 18.831], [4.854, 9.315, 19.685], [0.224, 6.728, 18.809], [5.92, 8.671, 24.774], [4.173, 3.097, 22.954], [5.925, 5.862, 24.716], [4.174, 4.568, 24.344], [0.546, 5.805, 20.671], [3.144, 7.07, 18.677], [9.426, 5.862, 24.721], [2.424, 5.864, 24.719], [2.424, 8.673, 24.772], [7.685, 0.565, 22.762], [0.676, 5.816, 22.762], [9.426, 0.611, 24.719], [4.232, 2.3, 16.597], [3.767, 1.705, 11.357], [7.674, 3.094, 22.959], [9.471, 7.149, 21.088], [5.163, 0.611, 15.72], [8.491, 2.116, 16.312], [0.673, 8.344, 22.96], [0.644, 9.303, 18.902], [1.71, 7.931, 17.796], [2.422, 7.233, 23.246], [5.921, 7.232, 23.247], [0.674, 9.818, 24.346], [1.144, 4.101, 19.854], [5.968, 1.304, 20.981], [5.517, 6.562, 19.17], [4.178, 0.57, 22.761], [9.426, 3.421, 24.768], [7.674, 9.817, 24.346], [5.922, 3.423, 24.77], [0.677, 3.094, 22.957], [0.676, 4.567, 24.346], [7.92, 0.5, 20.663], [2.426, 3.422, 24.771], [2.607, 9.615, 20.78], [4.111, 7.58, 20.44], [5.923, 1.984, 23.246], [9.193, 4.698, 20.486], [6.706, 3.108, 14.962], [7.677, 4.568, 24.346], [4.117, 0.494, 20.567], [9.605, 9.783, 20.916], [2.743, 5.486, 15.537], [9.425, 1.981, 23.244], [4.175, 5.818, 22.76], [2.437, 1.728, 20.894], [6.2, 6.116, 15.019], [8.026, 6.7, 18.771], [4.516, 6.388, 16.049], [4.452, 5.684, 17.925], [2.998, 9.184, 16.691], [1.964, 7.947, 12.7], [8.277, 9.886, 15.184], [7.217, 8.633, 12.693], [0.597, 1.47, 19.074], [6.003, 7.294, 21.273], [0.237, 8.289, 13.561], [7.368, 1.081, 14.952], [5.132, 10.206, 12.229], [4.503, 9.146, 15.453], [7.598, 3.511, 13.142], [9.064, 5.917, 17.157], [8.819, 8.586, 13.696], [1.375, 6.556, 16.41], [7.653, 9.441, 19.424], [3.601, 3.224, 13.082], [3.092, 9.498, 13.566], [0.348, 2.083, 14.527], [2.519, 10.109, 11.265], [6.287, 8.317, 18.705], [4.793, 7.684, 11.969], [5.602, 5.467, 13.25], [6.091, 2.602, 19.348], [3.323, 1.33, 13.687], [0.174, 1.546, 16.556], [2.339, 1.664, 16.908]]}, "run_times": ["melt and quench of 2 cells with the learned potential PET-MAD, 64 runs (174 atoms): 2,159 to 5,844 s each on 4 vCPUs (AMD EPYC, Intel Xeon).", "r²SCAN relaxation, 128 runs (174 atoms): 508 to 2,954 s each on 16 vCPUs (AMD EPYC, Intel Xeon).", "HSE06 single point, 4 runs (174 atoms): 959 to 1,443 s each on 16 vCPUs (AMD EPYC)."]}